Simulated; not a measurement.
{"formula": "LaYNiRh", "space_group": "Amm2", "property": "orbital make-up of the electronic states", "method": {"name": "r²SCAN, with Löwdin's projections of the states", "program": "our DFT code", "known_error": "In our tests on 61 crystals, our DFT code and VASP agreed within 0.05 eV on a centre and 1 point on a share nine times in ten, but another choice of orbitals often changes a share by 10 to 60% of itself, and typically moves a centre by 0.1 eV, or by 0.3 for an early metal's d and 0.7 for a metal's p."}, "notes": ["Our DFT code projects the states on free atoms' orbitals, made orthogonal by Löwdin's method, and our own script averages over energy, so counts and shares are approximate.", "A shell's centre is the mean energy of the middle 80% of its filled states, over all its element's atoms, and its marks are the means around their 10% and 90% points. Its count includes its share of the bonds, so a formally empty shell has one too.", "Energies are from the Fermi level, and states are counted down to −12 eV, or −17 for La 5d and Y 4d. A shell may have gaps between its marks, so its centre is a mean and needn't be a level. Weight in a distant band can pull a mark far out, and the centre too.", "Densities of states are of both spins, and are converged to about 5%, except beside narrow peaks and in dips. Those at the Fermi level are averaged over about 0.1 eV, so beside a steep edge they take in its tail.", "The rest of the states lies in shells that aren't named, such as most elements' outer s, or in no orbital, as between the atoms. Most metals' empty p shells aren't projected on, so their neighbours' counts and shares take in part of that weight.", "The d shells of La and Y are wide enough to take in part of the neighbours' states, so their weight in the filled states and at the Fermi level can be too high.", "The f shell of La is empty in the free atom, so its count is mixed in from other states, and its weight in the filled states and at the Fermi level depends much on the projection."], "values": {"filled_shells": {"La 5d": {"electrons_per_atom": 2.3, "centre_eV": -2.22, "lower_mark_eV": -3.7, "upper_mark_eV": -0.6}, "La 4f": {"electrons_per_atom": 0.2, "centre_eV": -1.66, "lower_mark_eV": -3.0, "upper_mark_eV": -0.4}, "Y 4d": {"electrons_per_atom": 1.9, "centre_eV": -2.21, "lower_mark_eV": -3.8, "upper_mark_eV": -0.5}, "Ni 3d": {"electrons_per_atom": 8.9, "centre_eV": -1.73, "lower_mark_eV": -2.8, "upper_mark_eV": -1.1}, "Rh 4d": {"electrons_per_atom": 8.5, "centre_eV": -2.43, "lower_mark_eV": -3.4, "upper_mark_eV": -1.2}}, "states_at_the_fermi_level_per_eV_per_atom": 0.58, "mean_states_per_eV_per_atom_in_ranges_from_the_fermi_level": {"−1.5 to 0 eV": 1.22, "−0.3 to 0 eV": 0.5, "0 to 0.3 eV": 0.73, "0 to 1.5 eV": 0.92}, "shares_at_the_fermi_level_percent": {"La 5d": 27, "Y 4d": 26, "Rh 4d": 10, "Ni 3d": 10, "La 4f": 3, "the rest": 23}, "states_at_the_fermi_level_per_eV_per_atom_of_its_element": {"La 5d": 0.63, "La 4f": 0.076, "Y 4d": 0.61, "Ni 3d": 0.24, "Rh 4d": 0.24}}, "structure": {"cell": {"a": 4.186, "b": 3.876, "c": 10.769}, "sites": [["La", "2a", 0, 0, 0], ["Y", "2b", 0.5, 0, 0.2783], ["Ni", "2b", 0.5, 0, 0.5667], ["Rh", "2a", 0, 0, 0.7264]], "relaxed_in": "r²SCAN", "starting_structure": "a calculated one from the Alexandria database"}, "ground_state": {"method": "r²SCAN", "program": "our DFT code", "energy_above_hull_meV_per_atom": 41, "magnetic_order": "none"}, "notes_on_the_results": {"notes": ["Within 1.5 eV of the Fermi level the density of states, per eV and atom and averaged over about 0.1 eV, is highest (3.14) at −1.40 eV. It stays above half of that from −1.93 to −1.12 eV, which reaches beyond those 1.5 eV. Within 1.5 eV of the Fermi level it is lowest (0.24) at −0.55 eV."]}, "run_times": {"this_property": ["Our DFT code, r²SCAN single point with density of states (4 atoms, 900 k-points, 5,184-point k-mesh for the density of states): 34 s on 16 vCPUs (AMD EPYC)."]}}